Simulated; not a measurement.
{"material": "amorphous Si₂Ta₂O₉ on monolayer MoS₂", "family": "amorphous insulators on monolayer channels", "design": {"channel": "MoS2", "host": "Si", "guest": "Ta", "share": 0.5, "nitrogen": 0}, "what": "one cell of amorphous Si₂Ta₂O₉", "formula": "Ta16O72Si16", "method": "Quenched from the melt with the learned potential PET-MAD, which also gave the vibrations, and relaxed with its cell in r²SCAN (our DFT code). The gap with vibrations is from one snapshot, so its difference from the gap at rest is noisy. A gap is at Γ. It passes over one filled level for every 20 anions, and up to as many empty ones that are spread over fewer than ten atoms. The optical permittivity is from r²SCAN in VASP.", "check_against_measurements": {"summary": "This method failed its check, against 20 barriers for holes by photoemission on MoS₂ and WS₂ of one or more layers. A change of insulator was 1.31 eV off (root mean square), where 0.5 was allowed and predicting no change gives 1.28. The values were 1.0 eV off, and the worst, one each of TiO₂ and ZnO, 2.5 eV. Three changes of channel on silica were 0.95 eV off, against 0.57. Six conduction edges by internal photoemission were from 0.4 eV too low to 1.4 eV too high. These figures are from before hydrogen was tethered to the anions in the melt. The channel's gap, which the barrier for electrons subtracts, is unchecked, as are the density, the permittivity and the bonds.", "properties": {}}, "caveats": ["By our own rule, a cell is partly crystallised if its cations' strongest Bragg peak is over half a perfect crystal's. Glassy ones have 0.15 to 0.4 of it, and some lie between.", "The hybrid's gaps of these glasses can miss those of real films by about 2 eV either way. Silica's is 9.9 eV against a measured 8.9 (Afanas'ev and Stesmans, 2000)."], "quench_ps": 13.8, "partly_crystallised": false, "density_g_cm3": 4.81, "optical_permittivity_zz": 3.076, "gap_ev": {"r2scan": 4.114, "hse06": 5.258, "dielectric_dependent_pbe0": 6.761, "dielectric_dependent_pbe0_with_vibrations": 6.472}, "cations": {"Si": {"anions_around": 4.0, "median_bond_angstrom": 1.621}, "Ta": {"anions_around": 5.375, "median_bond_angstrom": 1.926}}, "largest_force_left_ev_angstrom": 0.062, "structure_from_learned_potential": {"lattice_angstrom": [[11.608, 0.0, 0.0], [0.0, 11.608, 0.0], [0.0, 0.0, 11.608]], "sites_fractional": [["O", 0.0131, 0.2151, 0.76], ["O", 0.3329, 0.1428, 0.2677], ["O", 0.5124, 0.7695, 0.298], ["O", 0.3377, 0.1685, 0.675], ["O", 0.6855, 0.6278, 0.2581], ["O", 0.3275, 0.6883, 0.1014], ["O", 0.6862, 0.3888, 0.1228], ["O", 0.6014, 0.5767, 0.781], ["Ta", 0.3624, 0.0702, 0.5461], ["O", 0.3969, 0.6013, 0.8876], ["Ta", 0.2073, 0.23, 0.3272], ["O", 0.9305, 0.7697, 0.9482], ["O", 0.0665, 0.1565, 0.3631], ["Ta", 0.4926, 0.1245, 0.3003], ["Ta", 0.22, 0.787, 0.5477], ["O", 0.1868, 0.2979, 0.9429], ["Si", 0.8414, 0.8493, 0.8677], ["O", 0.3128, 0.5701, 0.2929], ["O", 0.1981, 0.7947, 0.8882], ["O", 0.2594, 0.9474, 0.5569], ["Si", 0.9901, 0.1156, 0.4734], ["Si", 0.9866, 0.9098, 0.6472], ["Ta", 0.0277, 0.6869, 0.0452], ["O", 0.6888, 0.2507, 0.5346], ["O", 0.2148, 0.3864, 0.3752], ["O", 0.8942, 0.6884, 0.3591], ["Si", 0.2663, 0.8108, 0.1356], ["O", 0.0225, 0.03, 0.5811], ["O", 0.2849, 0.4647, 0.082], ["O", 0.5393, 0.7855, 0.7505], ["Si", 0.2101, 0.5262, 0.3753], ["O", 0.9017, 0.4674, 0.3685], ["O", 0.8875, 0.8565, 0.5562], ["O", 0.4395, 0.9728, 0.3952], ["O", 0.8684, 0.3733, 0.6798], ["O", 0.1527, 0.0255, 0.9012], ["Si", 0.4069, 0.8411, 0.3561], ["O", 0.4932, 0.0111, 0.6406], ["O", 0.421, 0.4174, 0.7833], ["Si", 0.3472, 0.5627, 0.1581], ["O", 0.5077, 0.3962, 0.5541], ["O", 0.7695, 0.9971, 0.1935], ["O", 0.4835, 0.5266, 0.164], ["Ta", 0.8937, 0.4606, 0.5404], ["Ta", 0.8114, 0.737, 0.4932], ["Si", 0.9567, 0.578, 0.3001], ["Si", 0.2483, 0.9245, 0.9111], ["O", 0.2913, 0.9126, 0.0447], ["O", 0.543, 0.9334, 0.9558], ["O", 0.2547, 0.1713, 0.4706], ["Ta", 0.2508, 0.6484, 0.8285], ["O", 0.1974, 0.2775, 0.1648], ["Ta", 0.5548, 0.2879, 0.0502], ["Ta", 0.5146, 0.937, 0.7953], ["O", 0.6287, 0.1515, 0.0187], ["O", 0.9777, 0.1705, 0.0037], ["O", 0.6614, 0.1434, 0.3306], ["O", 0.0921, 0.825, 0.6619], ["O", 0.5385, 0.0142, 0.1881], ["O", 0.5581, 0.4268, 0.9496], ["O", 0.7271, 0.472, 0.53], ["O", 0.8059, 0.1473, 0.6966], ["Ta", 0.6598, 0.9769, 0.0685], ["Si", 0.6344, 0.3722, 0.5021], ["O", 0.8916, 0.0492, 0.4012], ["O", 0.6554, 0.0147, 0.7734], ["O", 0.5156, 0.2665, 0.2059], ["O", 0.9462, 0.5976, 0.1581], ["O", 0.0936, 0.5695, 0.3159], ["Si", 0.1816, 0.4783, 0.6114], ["O", 0.1175, 0.599, 0.9545], ["O", 0.3052, 0.8511, 0.2602], ["O", 0.3665, 0.7691, 0.4656], ["O", 0.9468, 0.2327, 0.5373], ["O", 0.756, 0.7531, 0.8089], ["O", 0.3927, 0.2729, 0.0205], ["O", 0.5519, 0.2261, 0.7112], ["Ta", 0.6532, 0.1155, 0.6375], ["O", 0.6867, 0.7072, 0.5979], ["O", 0.4763, 0.1687, 0.4637], ["Si", 0.6437, 0.7643, 0.2559], ["O", 0.2713, 0.3757, 0.613], ["Ta", 0.4185, 0.313, 0.6631], ["O", 0.9159, 0.9173, 0.7692], ["O", 0.6861, 0.0093, 0.5145], ["O", 0.2966, 0.7125, 0.6949], ["O", 0.3516, 0.954, 0.8239], ["O", 0.6142, 0.3977, 0.3639], ["Ta", 0.6212, 0.4809, 0.2308], ["Si", 0.6491, 0.7006, 0.7342], ["Ta", 0.7452, 0.0134, 0.3567], ["Si", 0.5006, 0.5084, 0.8534], ["O", 0.6579, 0.8161, 0.1302], ["Si", 0.2663, 0.3265, 0.0549], ["O", 0.2241, 0.5726, 0.5096], ["O", 0.1222, 0.7763, 0.4341], ["O", 0.719, 0.829, 0.3628], ["O", 0.1259, 0.7814, 0.1298], ["O", 0.0561, 0.4438, 0.5641], ["Si", 0.9056, 0.2392, 0.6747], ["O", 0.8958, 0.617, 0.5723], ["Ta", 0.0844, 0.1758, 0.9011], ["O", 0.171, 0.5349, 0.739], ["O", 0.779, 0.9336, 0.9581]]}, "structure_after_r2scan": {"lattice_angstrom": [[12.334, 0.162, 0.262], [0.162, 10.99, 0.107], [0.262, 0.107, 11.462]], "sites_fractional": [["O", 0.0255, 0.2197, 0.7578], ["O", 0.3327, 0.1766, 0.2789], ["O", 0.5015, 0.7806, 0.3272], ["O", 0.3523, 0.2085, 0.6755], ["O", 0.649, 0.6071, 0.2807], ["O", 0.3312, 0.6947, 0.0981], ["O", 0.653, 0.4048, 0.0839], ["O", 0.6115, 0.5697, 0.8165], ["Ta", 0.3468, 0.084, 0.5696], ["O", 0.3917, 0.5814, 0.8799], ["Ta", 0.1925, 0.2342, 0.3345], ["O", 0.9387, 0.7767, 0.9512], ["O", 0.0634, 0.1425, 0.3628], ["Ta", 0.4773, 0.1288, 0.3085], ["Ta", 0.1976, 0.8129, 0.5573], ["O", 0.2046, 0.3023, 0.9428], ["Si", 0.8383, 0.84, 0.8779], ["O", 0.3003, 0.5878, 0.2969], ["O", 0.1864, 0.7868, 0.9105], ["O", 0.2401, 0.9678, 0.6112], ["Si", 0.9738, 0.1067, 0.4629], ["Si", 0.9557, 0.8835, 0.6352], ["Ta", 0.0514, 0.6957, 0.0307], ["O", 0.7325, 0.2624, 0.5341], ["O", 0.1876, 0.4034, 0.3637], ["O", 0.8726, 0.6638, 0.335], ["Si", 0.2619, 0.8153, 0.1451], ["O", 0.9894, 0.0123, 0.5717], ["O", 0.2808, 0.4624, 0.097], ["O", 0.5618, 0.7855, 0.7522], ["Si", 0.1937, 0.551, 0.3721], ["O", 0.9548, 0.4433, 0.3558], ["O", 0.8711, 0.8272, 0.5424], ["O", 0.4128, 0.9894, 0.4087], ["O", 0.8838, 0.3854, 0.6794], ["O", 0.1614, 0.0296, 0.8864], ["Si", 0.3899, 0.8478, 0.3707], ["O", 0.4648, 0.9946, 0.6445], ["O", 0.4603, 0.4603, 0.7033], ["Si", 0.3467, 0.5636, 0.1641], ["O", 0.5623, 0.4124, 0.4857], ["O", 0.7399, 0.9977, 0.2073], ["O", 0.4705, 0.5191, 0.1748], ["Ta", 0.9404, 0.4401, 0.5284], ["Ta", 0.8077, 0.687, 0.4904], ["Si", 0.9697, 0.5742, 0.2852], ["Si", 0.2446, 0.92, 0.9194], ["O", 0.2744, 0.929, 0.0551], ["O", 0.5405, 0.9236, 0.9621], ["O", 0.2368, 0.1732, 0.4793], ["Ta", 0.2506, 0.6303, 0.832], ["O", 0.1815, 0.2631, 0.1655], ["Ta", 0.537, 0.2833, 0.0443], ["Ta", 0.5064, 0.9363, 0.7946], ["O", 0.6196, 0.1466, 0.0173], ["O", 0.9996, 0.1801, 0.0083], ["O", 0.6252, 0.1154, 0.3668], ["O", 0.0605, 0.7985, 0.6577], ["O", 0.5205, 0.0266, 0.188], ["O", 0.5207, 0.3819, 0.9094], ["O", 0.775, 0.4929, 0.4937], ["O", 0.8196, 0.1579, 0.7252], ["Ta", 0.6433, 0.965, 0.0701], ["Si", 0.6921, 0.3822, 0.4661], ["O", 0.8708, 0.0678, 0.3912], ["O", 0.6265, 0.0405, 0.7818], ["O", 0.5252, 0.2875, 0.2225], ["O", 0.9769, 0.5924, 0.142], ["O", 0.0878, 0.6158, 0.3221], ["Si", 0.2028, 0.4754, 0.5998], ["O", 0.1213, 0.5801, 0.9413], ["O", 0.3063, 0.8569, 0.2658], ["O", 0.3415, 0.7789, 0.483], ["O", 0.9502, 0.2327, 0.5399], ["O", 0.7603, 0.7335, 0.8354], ["O", 0.3847, 0.2545, 0.0517], ["O", 0.564, 0.2438, 0.6729], ["Ta", 0.6851, 0.1346, 0.6519], ["O", 0.7069, 0.6759, 0.6219], ["O", 0.4487, 0.2028, 0.4726], ["Si", 0.6232, 0.7524, 0.2794], ["O", 0.3118, 0.4069, 0.5537], ["Ta", 0.4518, 0.3323, 0.5939], ["O", 0.8898, 0.9055, 0.7602], ["O", 0.7026, 0.0087, 0.5475], ["O", 0.275, 0.7218, 0.7052], ["O", 0.3547, 0.9272, 0.8412], ["O", 0.7077, 0.3676, 0.3248], ["Ta", 0.6065, 0.4485, 0.2298], ["Si", 0.6639, 0.6894, 0.7566], ["Ta", 0.7358, 0.0004, 0.3699], ["Si", 0.4974, 0.5006, 0.8279], ["O", 0.6388, 0.8075, 0.1492], ["Si", 0.2628, 0.3191, 0.0662], ["O", 0.1972, 0.5969, 0.5094], ["O", 0.1299, 0.8516, 0.4309], ["O", 0.7041, 0.8146, 0.3774], ["O", 0.1334, 0.7768, 0.1401], ["O", 0.086, 0.417, 0.5733], ["Si", 0.9185, 0.2423, 0.6852], ["O", 0.9355, 0.6064, 0.5517], ["Ta", 0.0987, 0.1882, 0.899], ["O", 0.2024, 0.5025, 0.7373], ["O", 0.7681, 0.9283, 0.9655]]}, "run_times": ["r²SCAN and HSE06 on the channel in our DFT code, 2 runs (3 to 12 atoms): 8 to 30 s each on 16 vCPUs (AMD EPYC, Intel Xeon).", "melt, quench and vibrations of the glass with PET-MAD, 6 runs (104 atoms): 1,718 to 2,191 s each on 4 vCPUs (AMD EPYC).", "r²SCAN relaxation of the glass in our DFT code, 6 runs (104 atoms): 182 to 539 s each on 16 vCPUs (AMD EPYC, Intel Xeon).", "levels of the glass in our DFT code, once with HSE06 and twice with dielectric-dependent PBE0, 6 runs (104 atoms): 229 to 577 s each on 16 vCPUs (AMD EPYC, Intel Xeon).", "melt and quench of the film with PET-MAD, 16 runs (129 atoms): 818 to 2,150 s each on 4 vCPUs (AMD EPYC, Intel Xeon).", "relaxation of the sheet on the film with PET-MAD and D3, 16 runs (165 atoms): 249 to 779 s each on 4 vCPUs (AMD EPYC, Intel Xeon).", "r²SCAN+rVV10 relaxation of the stack in our DFT code, 16 runs (165 atoms): 58 to 163 s each on 16 vCPUs (AMD EPYC, Intel Xeon)."]}